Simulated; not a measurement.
{"formula": "Mg3Sb", "space_group": "I4/mmm", "property": "Mössbauer parameters", "of": {"nucleus": "121Sb"}, "method": {"name": "r²SCAN", "program": "dft", "known_error": "In our tests its isomer shifts missed 16 measured ones by 0.5 mm/s on average, and its quadrupole couplings missed 83 measured ones of various elements, three of them Sb's, by 10% in the median."}, "notes": ["The parameters are for atoms at rest. Velocities are for the γ ray of 37.13 keV. The coupling is eQVzz, for the ground level's tabulated quadrupole moment Q of −543 mb (Stone, IAEA, INDC(NDS)-0833, 2021).", "The isomer shift is against InSb, from the density at the nucleus by a straight line that is fitted to the measured shifts of 16 sites. In our tests that line put InSb itself at +0.47 mm/s, and not at zero. How well it ranks similar crystals hasn't been tested.", "Spin–orbit coupling is left out, which can move the gradients at and beside Sb. In our tests it moved some heavy elements' by next to nothing, and Bi's in Bi₂Se₃ by over half."], "caution": "Some of these results are doubtful; see the notes after them.", "structure": {"cell": {"a": 4.305, "c": 19.576}, "sites": [["Mg", "4c", 0, 0.5, 0], ["Mg", "4d", 0, 0.5, 0.25], ["Mg", "4e", 0, 0, 0.1264], ["Sb", "4e", 0, 0, 0.3867]], "relaxed_in": "r²SCAN", "starting_structure": "a calculated one from the Alexandria database"}, "values": {"sites": {"Sb": {"isomer_shift_mm_per_s": -0.14, "quadrupole_coupling_mm_per_s": -1.28, "Vzz_1e21_V_per_m2": 2.93, "asymmetry": 0, "Vzz_axis": "along c"}}}, "ground_state": {"method": "r²SCAN", "program": "dft", "energy_above_hull_meV_per_atom": 143, "magnetic_order": "none"}, "notes_on_the_results": {"notes": ["At Sb, a coarser mesh of k-points changes the quadrupole coupling by 0.07 mm/s.", "By Löwdin's projections, Sb's valence shell holds 1.89 s and 4.73 p electrons, of which the p orbital along the axis of Vzz holds 1.57 electrons, and the two across it 1.58 each on average. These counts move charge from anions to cations, so they compare only between sites with like neighbours, and to about 0.03 electron. In our tests an imbalance of under 0.2 electron followed the gradient poorly. In a few test crystals an s electron was worth about −19 mm/s of shift, and a p electron +1.", "The remaining notes are on the crystal's structure and ground state.", "Another structure of this formula, one from the Materials Project in space group Pm-3m, lies 8 meV per atom below the crystal."]}, "run_times": {"this_property": ["r²SCAN single point with electric field gradients (8 atoms, 2,352 k-points): 9 s on 16 vCPUs (AMD EPYC).", "r²SCAN single point with electric field gradients (8 atoms, 1,125 k-points): 15 s on 4 vCPUs (AMD EPYC).", "r²SCAN single point (8 atoms, 512 k-points): 14 s on 4 vCPUs (Intel Xeon).", "Together these used 4.3 vCPU-minutes."]}}